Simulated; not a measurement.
{"formula": "La2Co2GaC", "space_group": "Immm", "property": "magnetic ordering temperature, exchange couplings and magnons", "method": {"name": "r²SCAN linear response, with a classical Monte Carlo", "program": "The DFT code and UppASD 6.0.2"}, "notes": ["The spins are turned slightly, with all the electrons free to relax, and the energy is mapped on E = −Σ J e·e over pairs of unit vectors, so a positive J favours parallel spins.", "The model leaves out anisotropy, which can hold a collinear order against a small gain.", "The Curie–Weiss temperature is much rougher than an ordering temperature, and can have the wrong sign where couplings compete.", "A coupling's neighbours are the number of such pairs that an atom of its first site has, on average."], "caution": "Some of these results are doubtful; see the notes after them.", "values": {"neel_temperature_K": null, "mean_field_temperature_K": null, "curie_weiss_temperature_K": -230, "model_keeps_the_order": false, "magnon_bandwidth_meV": null, "mean_spins_with_what_they_induce_μB": {"Co": 0.46}, "chief_couplings": [{"pair": "Co–Co", "distance_Å": 2.47, "neighbours": 1, "spins": "parallel", "J_meV": 13.7}, {"pair": "Co–Co", "distance_Å": 3.54, "neighbours": 1, "spins": "opposed", "J_meV": -35.0}, {"pair": "Co–Co", "distance_Å": 4.2, "neighbours": 2, "spins": "opposed", "J_meV": -4.8}, {"pair": "Co–Co", "distance_Å": 4.87, "neighbours": 2, "spins": "opposed", "J_meV": 2.3}, {"pair": "Co–Co", "distance_Å": 5.5, "neighbours": 2, "spins": "parallel", "J_meV": -2.4}, {"pair": "Co–Co", "distance_Å": 5.8, "neighbours": 4, "spins": "parallel", "J_meV": -1.3}, {"pair": "Co–Co", "distance_Å": 5.8, "neighbours": 4, "spins": "opposed", "J_meV": -1.0}, {"pair": "Co–Co", "distance_Å": 6.01, "neighbours": 2, "spins": "opposed", "J_meV": -4.3}]}, "structure": {"cell": {"a": 4.203, "b": 6.006, "c": 8.989}, "sites": [["La", "4i", 0, 0, 0.31], ["Co", "4g", 0, 0.2053, 0], ["Ga", "2b", 0, 0.5, 0.5], ["C", "2d", 0.5, 0, 0.5]], "relaxed_in": "r²SCAN", "starting_structure": "a calculated one, made by putting other elements into a structure from the Materials Project or the Crystallography Open Database and relaxing it with the learned potential PET-OMat"}, "ground_state": {"method": "r²SCAN", "program": "dft", "energy_above_hull_meV_per_atom": 0, "magnetic_order": "antiferromagnetic"}, "notes_on_the_results": {"notes": ["The state that began with all its spins parallel has lost its moments, and lies 14 meV per spin above this order in r²SCAN, which is far less than parallel spins do in the model. So its spins don't follow the model, and none of these values can be relied on.", "In this calculation it is a metal.", "All of one atom's couplings add up to: Co +59.9 meV. In such a sum each counts as positive where it favours this order. The model fades them out between 12 and 24 Å, and each sum is of the faded ones, though the chief couplings are given whole. In the model, parallel spins lie 60 meV per spin above this order, with the structure held.", "Cooled in UppASD, the model ends in a spiral or canted state, 1.7 meV per spin below this order. That gain is 5.3% of the cooled state's energy. In that state the Co–Co pairs at 5.80 Å that are parallel in this order have a mean cosine of −0.84, and the Co–Co pairs at 5.80 Å that are opposed in this order have a mean cosine of +0.78.", "In a classical Monte Carlo (UppASD) the cooled state orders at 75 K, against 243 K in mean field. Since that state isn't the collinear order that was calculated, neither of its temperatures is given as a value. Couplings from small turns may not hold so far from the calculated order, so they suggest only that turning some spins would lower it. In one direction its order has next to no stiffness, since its layers or chains are hardly coupled or since couplings cancel, and a lone layer or chain of such spins never quite orders. So the Monte Carlo's figure is only an estimate: the temperature at which the order spreads across the finite sample that was simulated, or across one of its layers. Whether and where the real crystal orders would depend on its anisotropy and on quantum fluctuations, which are left out.", "The response is on a k-mesh of 484 points, with a smearing of 0.1 eV.", "A metal's distant couplings converge slowly. In our test on 142 metals of up to 16 atoms, by the force theorem, a k-mesh 1.5 times as fine, with the couplings faded out by 36 Å, changed the mean-field temperature by a median 1%. It changed those stiffnesses and magnon speeds that we would give as values by a median 3%, and one in ten by over 14%, and it reversed the order's stability against small turns in 9 of the metals.", "The remaining notes are on the crystal's structure and ground state.", "DFT often gives a metal weak moments that the real one lacks, so this one's may not be real."]}, "run_times": {"this_property": ["r²SCAN single point (12 atoms, 84 k-points, spin-polarised, light settings): 17 s on 4 vCPUs (AMD EPYC).", "r²SCAN single point with exchange couplings (12 atoms, 484 k-points, spin-polarised): 12 min on 16 vCPUs (Intel Xeon).", "UppASD, classical Heisenberg Monte Carlo temperature scan with the model's ground state (4 spins and 2,064 couplings per cell, supercells of some thousands of spins): 17 min on 2 vCPUs (Intel Xeon).", "Together these used 3.8 vCPU-hours."]}}